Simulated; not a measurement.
{"formula": "CsUCl5", "space_group": "C2/c", "property": "magnetic ground state among collinear orders", "method": {"name": "r²SCAN+U (U = 1 eV on uranium)", "program": "dft", "known_error": "On oxides and halides of Ce and uranium we have tested it on only two measured magnets, which are too few to give its error."}, "notes": ["The moments are spins alone, and a site's is that within a sphere whose radius is about 0.4 of its atom's shortest bond.", "A label such as Cl3 counts that element's sites, in the structure's order.", "The values with spin–orbit coupling rest on a further run, with no atom moved and the spins started along c. All the others leave it out. A small change in an actinide's spin doesn't show that the coupling matters little.", "The moments on uranium are the spins alone, without the orbital moment, which opposes the spin and is usually as large or larger. The real moments on uranium, and their order, may be quite different, or they may vanish.", "In our tests on UO₂, CeO₂ and CeF₃, the gap in r²SCAN+U was about 1 to 3 eV too narrow (against the measured gaps in Chen and Kaltsoyannis, J. Phys. Chem. C 126, 11426, 2022; Lukens et al., Chemical Science, 2023; and Itoh et al., Journal of Luminescence, 2009).", "With spin–orbit coupling a gap in r²SCAN+U is usually too narrow, so it needn't be nearer the real one than the gap without."], "caution": "Some of these results are doubtful; see the notes after them.", "values": {"magnetic_order": "antiferromagnetic", "kind_of_order_is_decided_in_this_method": true, "net_moment_μB_per_formula_unit": 0.0, "site_moments_μB": {"U": [1.87, -1.87], "Cl3": [0.03, -0.03]}, "with_spin_orbit": {"sizes_of_spin_moments_μB": {"U": 1.73}}, "without_it_on_the_same_k_points": {"sizes_of_spin_moments_μB": {"U": 1.87}}, "list_of_orders": [{"order": "spins opposed in all of the U–U pairs at 5.56 Å and all at 7.32 Å", "energy_meV_per_magnetic_atom": -1.3}, {"order": "the ground state's order (spins opposed in all of the U–U pairs at 5.56 Å and none at 7.32 Å)", "energy_meV_per_magnetic_atom": -1.2}, {"order": "spins opposed in half of the U–U pairs at 5.56 Å and all at 7.32 Å", "energy_meV_per_magnetic_atom": -0.7}, {"order": "spins opposed in half of the U–U pairs at 5.56 Å and none at 7.32 Å", "energy_meV_per_magnetic_atom": -0.7}, {"order": "parallel spins", "energy_meV_per_magnetic_atom": 0}]}, "structure": {"cell": {"a": 12.36, "b": 7.837, "c": 11.125, "beta": 114.55}, "sites": [["Cs", "4e", 0, 0.4974, 0.25], ["U", "4a", 0, 0, 0], ["Cl", "4e", 0, 0.0286, 0.25], ["Cl", "8f", 0.1256, 0.2774, 0.0487], ["Cl", "8f", 0.1851, 0.1892, 0.6069]], "relaxed_in": "r²SCAN+U (U = 1 eV on uranium)", "starting_structure": "a calculated one from the Alexandria database"}, "ground_state": {"method": "r²SCAN+U", "program": "dft", "energy_above_hull_meV_per_atom": 37}, "notes_on_the_results": {"notes": ["By their coarse meshes of k-points, the list's energies can be several meV off.", "The crystal's relaxation moved far from the starting structure.", "Spins are opposed in all of the U–U pairs at 5.56 Å and in none at 7.32 Å. The spins form alternating (001) layers, 5.1 Å apart. The pairs that Cl bridges at over 140° are U–Cl–U at 5.56 Å (171°), all opposed.", "This is the lowest state found from 11 collinear starts. The list's distances and energies, per U, are from rougher runs with fewer k-points, on the structure relaxed from parallel spins. With the full k-points, and relaxed only where that promised a gain, this state lies 0.9 meV per U below parallel spins. Relaxing this order promised next to no gain, so its structure is the one to which the parallel start relaxed. The order that is lowest in the list has no final run to set against this one, so the pattern of the opposed spins is in doubt. The list leaves out further states, from 0.0 up.", "The electrons with a U may settle in several states, and this is the lowest that a search found in this cell."]}}